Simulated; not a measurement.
{"title": "F₂ breaking the last C–Si back bond of (*Si)CF₃, on Si(100)-(2×1), with one F on each dimer atom (after 2 F₂)", "sort": "cleavage of the last back bond", "process": "chemical etching, by neutral molecules or atoms in a vacuum, with no ions, light or solvent", "equation": "(*Si)CF₃ + F₂(g) → *SiF + CF₄(g)", "notation": "A star marks an atom that is bound to the rest of the solid, a dot a dangling bond, and (g) one molecule or atom in the gas.", "surface": "Si(100)-(2×1), with one F on each dimer atom. C took the place of the reacting Si atom. The surface had already been through (*Si)₂(*SiF)CF + F₂(g) → (*Si)₂CF₂ + *SiF₂. Then came (*Si)₂CF₂ + F₂(g) → (*Si)CF₃ + *SiF. Each earlier step gave the lowest such product that a search found, whatever its barrier.", "molecules": ["F₂, fluorine"], "series": [{"series": "A molecule breaks one of a surface atom's bonds (the etchant: F₂; the proton's relay: none; the surface: Si(100)-(2×1), with one F on each dimer atom; the site: 1; the bond: to *Si (a back bond); the atom's end groups: F₃; the atom's bonds to the solid: 1; the earlier steps: 2 × F₂)", "what_changes": "the reacting element", "here": "C"}, {"series": "A molecule breaks one of a surface atom's bonds (the etchant: F₂; the proton's relay: none; the surface: Si(100)-(2×1), with one F on each dimer atom; the site: 1; the atom's end groups at first: F; the reacting element: C; the kind of bond: one to the solid; the earlier steps' gas: F₂)", "what_changes": "the number of earlier steps on that atom, and where an atom has unlike bonds the one that breaks", "here": "2, (*Si)CF₃, bond to *Si (a back bond)"}, {"series": "A molecule breaks one of a surface atom's bonds (the etchant: X₂; the proton's relay: none; the surface: Si(100)-(2×1), with one X on each dimer atom; the site: 1; the bond: to *Si (a back bond); the atom's end groups: X₃; the atom's bonds to the solid: 1; the earlier steps: 2 × X₂; the reacting element: C)", "what_changes": "the halogen X", "here": "F"}], "method": {"slab": "The slab was cut from the bulk crystal, with 7 atomic layers and an H-capped back. The lowest 2 layers and their H are held. For this record DFT relaxed all but the 32 held atoms of the slab's 84 (Si₅₅CH₁₆F₁₂), in a periodic cell of 10.87 by 10.87 Å at 90° (1.18 nm²) that is 22.5 Å high. The cell's sides and the held atoms' places were set beforehand, with our DFT code, another plane-wave PAW code.", "dft": "Plane-wave PAW DFT in VASP 6.6.1, with a cutoff of 500 eV, a 2×2 mesh of k-points shifted from Γ by 0.5 and 0.5 of a step, Gaussian smearing of 0.01 eV and a dipole correction. Each gas is one molecule in a box, at the same cutoff. The PAW datasets are VASP's C_GW_new, F_GW_new, H_GW and Si, whose projectors are applied in real space on slabs. Structures were converged on r²SCAN+rVV10's own forces, to 0.03 eV/Å unless a doubt says otherwise, by our optimiser, in which a learned potential only chooses the next point. Each energy is then a single point from a fresh start, with its total moment held at a whole number. Where a closed shell on a slab had orbitals that polarise easily, or a narrow gap, a start with opposed moments was tried too, and a triplet if that won, if the gap was narrow or, in r²SCAN+rVV10, if one atom had filled and empty levels close together. A molecule with a small gap was tried at other total moments. Other methods began from r²SCAN+rVV10's moments, and on a slab kept an open shell's total. The lowest state is given, and that search can miss a lower one. The values in HSE06-D3(BJ), rev-vdW-DF2 and RPBE are such single points on r²SCAN+rVV10's structures, and not those methods' own minima or saddles. RPBE has no dispersion term, so can put a state that dispersion binds, as it does a large adsorbed molecule, far too high. Short launches in RPBE start each run, seed its spins, and print the charges of r²SCAN+rVV10's orbitals, which they then hold still. Their energies and forces, of which VASP can warn, aren't used. HSE06's exact exchange is on VASP's coarser grid (PRECFOCK = Fast), which by an estimate puts about 1% of such cases off by 0.02 to 0.05 eV, or over 10% of a small value.", "search": "Paths were searched with the potential PET-MAD (PET-MAD-S 1.6, learned from r²SCAN without spin), with D3(BJ) added. From 1 choice of reacting atoms it relaxed 80 poses with the bonds half made, tried to climb from 8 of them to saddles, and drove the bonds from 26 other starts, and found 0 paths. A path, or another reaction altogether, may exist. Beside those counts, a second search from 24 new starts, with another learned potential, offered DFT no further path. Paths that begin after some other reaction were refused. That was so for 2 of the first search's tries, so another reaction may come first. The lowest product was also sought by a second search, from new starts. In a further try DFT led the etchant to the bond along 2 open lines, which PET-MAD had helped to choose. On a line, one of the etchant's atoms was held near points 0.2 Å apart while the rest relaxed roughly, and was then let go. Saddles were sought freely from the humps of any line that ended as asked. Of 2 starts, none gave the step's new bonds with no other change, and 1 took the etchant to another atom or bond.", "zero_point_terms": "They are harmonic, from the vibrations of 10 atoms at and around the reacting bonds, with all the others held. DFT's are from central differences of 0.03 Å, which soften the turning of an X–H, so that a free H₂'s or HF's reads up to about 200i cm⁻¹. "}, "known_errors": ["Where 17 saddles from the same search were set against experiments, mostly for small molecules on silicon and metals, r²SCAN+rVV10's energy from the gas was off by 0.38 eV on average (70% of their mean size), and too low in 16. Against seven measured activation energies of eliminations from silanes, halodisilanes and germanes in the gas, r²SCAN+rVV10 with zero-point terms was off by 0.18 eV on average (8%), and missed our mark on the changes between like reactions (0.28 eV off, or about 100% of their mean size). On those molecules ωB97M-V (7%) and CCSD(T) (5%) met our marks. The highest step of one atom's removal didn't predict the measured activation energies of eight whole etches of Si and SiO₂, and missed our mark. Three of those, all by halogens or their atoms, had a stage for which no path to a stable product was found, and the other five were off by 0.8 eV on average (about 80%). These checks, and any counts of repeated searches, are from calculations in our DFT code, another code. The quickest 26 of 28 steps that were searched afresh in both codes had the same sort of outcome, though in one a search found only a part of the path. Their r²SCAN+rVV10 barriers and other energies differed by a mean 0.018 eV (under 2%), and by at most 0.05 eV but for two reaction energies (0.13 and 0.28 eV), whose searches probably found different products. The other 2 weren't compared.", "In a random 44 steps with a whole barrier, a harder search from another seed moved that by a mean 0.04 eV (3%), and lowered no highest saddle by over 0.05 eV, but in two it found only a barrier 0.3 or 0.5 eV (5 or 48%) higher. Of eight with a partial or stray path, it lowered one by 1.05 eV (75% of those barriers' mean). Of 11 with no barrier, it gave a saddle in one. ", "Energies are electronic ones, extrapolated to no smearing, with no zero-point, thermal or entropy terms and no spin–orbit coupling. They hold for this slab and coverage, and the slab's size wasn't varied for this case.", "A surface that earlier steps prepared may not be in its lowest form. ", "The earlier steps leave the group in a pit, where its neighbours' new atoms can press on it, and its leaving relieves that strain. "], "doubts": ["In this step both of the molecule's halves form new bonds. A step in which one atom is taken and the rest escapes as a radical wasn't searched, and may be easier."], "reacting_bonds": {"mechanism_searched": "The reacting C atom gains F, and the Si atom from which it parts gains F.", "where_the_product's_search_began": "directly", "bonds_to_form": ["C49–F85", "Si48–F86"], "bonds_to_break": ["F85–F86", "C49–Si48"]}, "outcome": "No path for this step was found, so the barrier is unknown. The search ended thus: “The search with the potential found no path.” The product is the lowest that a separate search with the potential found, relaxed by DFT.", "values": [{"quantity": "barrier", "definition": "No path was found.", "eV": null}, {"quantity": "reaction energy", "definition": "The energy of the products apart less that of the reactants apart. It's negative where the step releases energy.", "eV": {"r²SCAN+rVV10": -6.61, "HSE06-D3(BJ)": -6.77, "rev-vdW-DF2": -6.29, "RPBE": -6.73}, "agreement": "The slab's 3 methods with dispersion agree on the sign, and span 0.48 eV, or 7% of r²SCAN+rVV10's value. RPBE, without dispersion, has the same sign as r²SCAN+rVV10.", "zero_point_term_to_add_eV": {"r²SCAN+rVV10": 0.08}}], "states": {"about": "All of these are r²SCAN+rVV10's, unless a key names another method. An atom's number is its place in the cell, and a bonded neighbour is any atom within about 1.3 times the sum of the covalent radii, which at a saddle can be a mere contact. A slab's gap and edges are those of the whole thin slab at its k-points, surface states and underside included, so they aren't the material's own. Those points omit Γ, so they can overstate even the slab's gap, and serve only to compare states. Where a molecule has no bound empty level, its LUMO is a state of its box. The dipole is the whole cell's, and is positive where its positive end is on top. Bader's charges are left out where their basins were doubtful, and on a slab with covalent bonds between like atoms, where their signs can mislead. Hirshfeld's are on another scale, and are usually several times smaller. ", "in_order": [{"state": "the surface before the step", "is": "a minimum", "lengths_Å": {"C49–Si48": 1.98}, "bonded_neighbours_Å": {"Si48": "C49 1.98, Si33 2.36, Si56 2.36, Si36 2.40", "C49": "F73 1.33, F81 1.37, F83 1.37, Si48 1.98"}, "hirshfeld_charges_e": {"Si48": 0.07, "C49": 0.18}, "gap_eV": {"r²SCAN+rVV10": 1.6, "HSE06-D3(BJ)": 2.06}, "band_edges_from_the_vacuum_eV": {"r²SCAN+rVV10": {"highest_filled": -6.85, "lowest_empty": -5.26}, "HSE06-D3(BJ)": {"highest_filled": -7.22, "lowest_empty": -5.16}}, "dipole_e_Å": -1.05}, {"state": "the arriving gas", "is": "a molecule of F₂", "lengths_Å": {"F85–F86": 1.4}, "bonded_neighbours_Å": {"F85": "F86 1.40", "F86": "F85 1.40"}, "hirshfeld_charges_e": {"F85": 0.0, "F86": 0.0}, "homo_lumo_gap_eV": {"r²SCAN+rVV10": 4.66, "HSE06-D3(BJ)": 7.13}}, {"state": "the surface after the step", "is": "a minimum", "lengths_Å": {"Si48–F86": 1.61}, "bonded_neighbours_Å": {"Si48": "F86 1.61, Si56 2.34, Si33 2.35, Si36 2.40", "F86": "Si48 1.61"}, "hirshfeld_charges_e": {"Si48": 0.18, "F86": -0.18}, "gap_eV": {"r²SCAN+rVV10": 1.56, "HSE06-D3(BJ)": 2.03}, "band_edges_from_the_vacuum_eV": {"r²SCAN+rVV10": {"highest_filled": -6.84, "lowest_empty": -5.28}, "HSE06-D3(BJ)": {"highest_filled": -7.21, "lowest_empty": -5.18}}, "dipole_e_Å": -1.04}, {"state": "the leaving gas", "is": "a molecule of CF₄", "lengths_Å": {"C49–F85": 1.32}, "bonded_neighbours_Å": {"C49": "F85 1.32, F83 1.32, F81 1.32, F73 1.33", "F85": "C49 1.32"}, "hirshfeld_charges_e": {"C49": 0.36, "F85": -0.09}, "homo_lumo_gap_eV": {"r²SCAN+rVV10": 10.76, "HSE06-D3(BJ)": 11.84}}]}, "structures": {"about": "Positions in Å of the reacting groups and the atoms that hold them, with the vacuum along +z. The minima and saddles are r²SCAN+rVV10's. The slab is periodic in its plane, so two bonded atoms may be printed a cell apart.", "the surface before the step": "Si33 -0.08 5.41 12.43; Si36 2.74 2.85 12.41; Si48 1.18 3.99 13.82; C49 1.30 5.12 15.44; Si56 0.39 2.07 14.94; F73 2.10 4.69 16.41; F81 1.57 6.45 15.24; F83 0.02 5.11 15.93", "the surface after the step": "Si33 -0.06 5.41 12.40; Si36 2.74 2.84 12.40; Si48 1.15 3.96 13.80; Si56 0.39 2.06 14.94; F86 1.45 4.87 15.09"}, "run_times": ["r²SCAN+rVV10 relaxation in VASP, with the learned potential PET-MAD choosing the steps, 2 runs (80 atoms): 794 to 811 s each on 16 vCPUs (AMD EPYC).", "r²SCAN+rVV10 single point in VASP, after a rough start in RPBE, 19 runs (80 to 86 atoms): 194 to 482 s each on 32 vCPUs (AMD EPYC, Intel Xeon).", "search for the lowest product with the learned potential PET-MAD and D3(BJ), 3 runs (82 to 86 atoms): 125 to 214 s each on 16 vCPUs (AMD EPYC, Intel Xeon).", "r²SCAN+rVV10 relaxation of a molecule in VASP, with the learned potential PET-MAD choosing the steps, 3 runs (2 to 5 atoms): 121 to 214 s each on 8 vCPUs (AMD EPYC, Intel Xeon).", "r²SCAN+rVV10 single point of a molecule in VASP, after a rough start in RPBE, 3 runs (2 to 5 atoms): 95 to 115 s each on 8 vCPUs (AMD EPYC, Intel Xeon).", "r²SCAN+rVV10 relaxation in VASP, with the learned potential PET-MAD choosing the steps, 14 runs (81 to 86 atoms): 246 to 803 s each on 32 vCPUs (AMD EPYC, Intel Xeon).", "relaxations with the learned potential PET-MAD and D3(BJ) (84 atoms): 433 s on 8 vCPUs (AMD EPYC).", "search for the step's paths with the learned potential PET-MAD and D3(BJ), 2 runs (86 atoms): 1,825 to 7,685 s each on 16 vCPUs (AMD EPYC).", "starts for a second search with the learned potential PET-MAD and D3(BJ), 2 runs (86 atoms): 274 to 395 s each on 8 vCPUs (AMD EPYC).", "searches for saddles and their ends with a learned potential, and not DFT, 2 runs (86 atoms): 107 to 426 s each on one shared H100.", "first guesses at the step's saddles with the learned potential PET-MAD and D3(BJ) (86 atoms): 414 s on 16 vCPUs (AMD EPYC).", "relaxations with a learned potential, and not DFT (81 atoms): 7 s on one shared H100.", "checks of the proposed structures with the learned potential PET-MAD and D3(BJ) (86 atoms): 69 s on 8 vCPUs (AMD EPYC).", "rev-vdW-DF2 single point of a molecule in VASP, after a rough start in RPBE, 2 runs (2 to 5 atoms): 40 to 82 s each on 8 vCPUs (AMD EPYC, Intel Xeon).", "RPBE single point of a molecule in VASP, after a rough start in RPBE, 2 runs (2 to 5 atoms): 23 to 48 s each on 8 vCPUs (AMD EPYC, Intel Xeon).", "HSE06-D3(BJ) single point of a molecule in VASP, after a rough start in RPBE, 2 runs (2 to 5 atoms): 30 to 32 s each on 8 vCPUs (AMD EPYC, Intel Xeon).", "rev-vdW-DF2 single point in VASP, after a rough start in RPBE, 6 runs (81 to 86 atoms): 154 to 2,082 s each on 16 vCPUs (AMD EPYC, Intel Xeon).", "RPBE single point in VASP, after a rough start in RPBE, 6 runs (81 to 86 atoms): 135 to 318 s each on 16 vCPUs (AMD EPYC, Intel Xeon).", "HSE06-D3(BJ) single point in VASP, after a rough start in RPBE, 6 runs (81 to 86 atoms): 594 to 1,019 s each on 32 vCPUs (AMD EPYC, Intel Xeon).", "r²SCAN+rVV10 force constants by finite differences in VASP, 6 runs (81 to 86 atoms): 2,203 to 5,109 s each on 32 vCPUs (AMD EPYC).", "r²SCAN+rVV10 force constants by finite differences in VASP, 2 runs (2 to 5 atoms): 323 to 889 s each on 8 vCPUs (AMD EPYC, Intel Xeon).", "r²SCAN+rVV10 search for saddles and their ends in VASP, with the learned potential PET-MAD choosing the steps (86 atoms): 12,211 s on 32 vCPUs (AMD EPYC).", "search for open lines to the bond with the learned potential PET-MAD and D3(BJ) (86 atoms): 585 s on 16 vCPUs (Intel Xeon).", "r²SCAN+rVV10 search for a direct attack in VASP, with the learned potential PET-MAD choosing the steps, 2 runs (86 atoms): 7,496 to 9,476 s each on 32 vCPUs (AMD EPYC)."]}